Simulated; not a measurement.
{"formula": "Ta6Cr5Ru", "space_group": "Immm", "property": "magnetic ground state among collinear orders", "method": {"name": "r²SCAN", "program": "dft", "known_error": "On metals of V to Ni other than oxides and halides in our tests, it told rightly whether a magnet has a net moment or is an antiferromagnet in 82 of 96, made strong magnets' net moments 14% too large on average, and gave moments to 13 of 22 that have no magnetic order. Its competing phases and elements may have used any of our builds. Put on one zero, their energies agreed within 0.13 meV per atom in nine of ten, but about one magnetic run in fifty ended in another state."}, "notes": ["The moments are spins alone, and a site's is that within a sphere whose radius is about 0.4 of its atom's shortest bond.", "A label such as Ta1 counts that element's sites, in the structure's order.", "The values with spin–orbit coupling rest on a further run, with no atom moved and the spins started along c. All the others leave it out.", "Moments that are too large can reverse the polarisation's sign, as they do in iron.", "r²SCAN puts the magnetic metals Cr, Fe and Co too low in energy beside many of their compounds, so one that has been made can seem unstable, most of all where that element is among its competing phases.", "In our tests r²SCAN made most magnetic metals' net moments too large, a few by over half. A weak moment can be several times too large, and even a large one may not be real."], "caution": "Some of these results are doubtful; see the notes after them.", "structure": {"cell": {"a": 4.396, "b": 6.213, "c": 13.135}, "sites": [["Ta", "4g", 0, 0.2459, 0], ["Ta", "8l", 0, 0.2521, 0.3318], ["Cr", "2b", 0, 0.5, 0.5], ["Cr", "4i", 0, 0, 0.1661], ["Cr", "4j", 0.5, 0, 0.3323], ["Ru", "2c", 0.5, 0.5, 0]], "relaxed_in": "r²SCAN", "starting_structure": "a guess, made by putting other elements into a known structure and scaling its cell"}, "values": {"magnetic_order": "ferromagnetic", "kind_of_order_is_decided_in_this_method": true, "net_moment_μB_per_formula_unit": 3.16, "magnetisation_T": 0.21, "site_moments_μB": {"Ta1": -0.19, "Ta2": -0.2, "Cr1": 0.85, "Cr2": 1.04, "Cr3": 0.89, "Ru": 0.05}, "spin_polarisation_at_fermi_level_percent": -61, "with_spin_orbit": {"sizes_of_spin_moments_μB": {"Ta": 0.2, "Cr": {"from": 0.84, "to": 1.03}}, "net_spin_moment_μB_per_formula_unit": 3.18}, "without_it_on_the_same_k_points": {"sizes_of_spin_moments_μB": {"Ta": 0.2, "Cr": {"from": 0.82, "to": 1.04}}, "net_spin_moment_μB_per_formula_unit": 3.09}, "list_of_orders": [{"order": "parallel spins", "energy_meV_per_magnetic_atom": 0}, {"order": "spins opposed in 1/4 of the Cr2–Cr3 pairs at 3.10 Å and 1/3 of the Cr2–Cr2 pairs at 4.40 Å (0.5 to 0.9 μB on Cr)", "energy_meV_per_magnetic_atom": 7.9}, {"order": "spins opposed in 2/3 of the Cr2–Cr2 pairs at 4.40 Å (0.8 μB on only 3/5 of the Cr)", "energy_meV_per_magnetic_atom": 12.6}]}, "ground_state": {"method": "r²SCAN", "program": "dft", "energy_above_hull_meV_per_atom": 63}, "notes_on_the_results": {"notes": ["By their coarse meshes of k-points, the list's energies can be several meV off.", "The polarisation is averaged over about 0.1 eV, and is negative since it favours the minority spin.", "This is the lowest state found from 28 collinear starts. The list's distances and energies, per Cr, are from rougher runs with fewer k-points, on the structure relaxed from parallel spins. With the two compared states relaxed and with the full k-points, the best other state lies 7.4 meV per Cr higher. The list leaves out further states, from +16.9 up."]}}